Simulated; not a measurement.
{"formula": "La4Si2O7Se3", "space_group": "I4_1/amd", "property": "point defect", "of": {"defect": "N on O's site", "site": ["O", "8e", 0, 0.25, 0.1376]}, "method": {"name": "HSE06 supercell at one k-point, with the atoms held where r²SCAN left them after a search in PBEsol, and corrected for its size", "program": "VASP 6.6.1, with our DFT code for the band gap and the permittivities, and pydefect 0.10.1 for the correction", "known_error": "Only two deep acceptors' levels were checked, which were 0.06 and 0.13 eV deeper than measured; it binds localised holes less deeply than our study in r²SCAN, by up to 2 eV in the widest gaps."}, "notes": ["Only the nearest neighbours are listed, so longer bonds may be left out.", "The remaining notes are on the crystal's structure and ground state.", "The gap in r²SCAN is typically 20 to 30% too narrow, by our tests."], "caution": "Some of these results are doubtful; see the notes after them.", "structure": {"origin_choice": 2, "cell": {"a": 12.307, "c": 14.75}, "sites": [["La", "16g", 0.1719, 0.4219, 0.875], ["La", "16h", 0, 0.0094, 0.3343], ["Si", "16h", 0, 0.1266, 0.0944], ["O", "8e", 0, 0.25, 0.1376], ["O", "16h", 0, 0.0274, 0.1698], ["O", "32i", 0.1155, 0.1098, 0.0421], ["Se", "4a", 0, 0.75, 0.125], ["Se", "4b", 0, 0.25, 0.375], ["Se", "16f", 0.3529, 0, 0]], "relaxed_in": "r²SCAN", "starting_structure": "a calculated one from the Materials Project"}, "values": {"host_band_gap_eV": 3.33, "stable_charges": null, "transition_levels": [{"charges": "+1/-1", "above_valence_band_eV": null, "below_conduction_band_eV": null}]}, "ground_state": {"method": "r²SCAN", "program": "our DFT code", "energy_above_hull_meV_per_atom": 0, "magnetic_order": "none"}, "notes_on_the_results": {"notes": ["Charges from +1 to −1 were calculated, in a supercell of 64 atoms whose images lie 11.4 Å apart. There, at one mean-value k-point, away from Γ, VASP relaxed 13 defect structures with PBEsol, and then, with r²SCAN, the best at each charge that the defect held. A relaxation stops, often at its first step in the second functional, once it is predicted to gain under 4 meV more in the first or 8 meV in the second, and that gain is counted. One that runs out of steps may have up to 50 meV left. The size correction (after Kumagai and Oba) uses a static permittivity of 17.6 to 18.1 by axis. Of three sites it is on the one that is lowest at a charge of −1, by 0.22 and 0.34 eV in PBEsol. Its other charges were started only there, and on another site its levels may differ.", "VASP then ran HSE06 on three of the defect's structures and on the perfect cell, with the atoms held. Those are the states that were stable in r²SCAN or might become so, and the hybrid hasn't tested any other charge. The valence-band top is the perfect cell's highest level, moved by r²SCAN's step from its k-point to the true top, and the gap of 3.3 eV is HSE06's by our DFT code.", "The study in r²SCAN has these doubts. A hole traps itself beside it by 0.65 eV, and in the perfect crystal by 0.52 eV, so the defect hardly binds it, and the energy and levels at a charge of 0 aren't counted. The hybrid ran only on its structures, so a level beside a charge of 0 isn't settled here either.", "As the Fermi level rises through the gap, the defect's charge seems to go from +1 to −1. (+1/−1) isn't settled: at a charge of 0, the study in r²SCAN, with self-interaction taken out, traps its hole, and the hybrid binds it less than that study does, and by under 0.6 eV if at all, on a structure from that study. Whatever that state's energy, the charges +1 and −1 cross 0.61 eV above the valence-band top and 2.72 eV below the conduction-band bottom, so the acceptor level is at least that deep. The charge of +1 may not be stable at all, since the state at a charge of 0 may lie lower.", "Counting from the valence-band top, the study from r²SCAN's energies, in the same gap, has (+1/0) unsettled at 0.32 eV; (0/−1) at 0.65 eV. That study's energy at a charge of 0 isn't plain r²SCAN's, whose self-interaction tends to spread a carrier. The trapped hole's energy is taken from its orbital, as calculated in the same structure without that carrier. Not all of that study's levels are settled.", "At a charge of −1, it has 2 Si at 1.66 Å, where O had 2 Si at 1.65 Å, and lies 0.3 Å off the site. At a charge of +1, it has 2 Si at 1.77 Å and 1 Se at 1.94 Å, where O had 2 Si at 1.65 Å, and lies 0.4 Å off the site, and one Se atom has moved 1.2 Å towards the defect's site.", "With self-interaction taken out, the study in r²SCAN traps a hole 0.65 eV from the valence-band top, at a charge of 0. Methods can differ by half an eV or more on such a carrier, even on one structure.", "Much of the conduction-band bottom lies on La, whose 4f levels r²SCAN misplaces, so the defect's levels are less sure than usual.", "These further numbers aren't settled. A state at a charge of 0 isn't counted, since a carrier is bound less than in r²SCAN with its self-interaction taken out. If it is counted, then by HSE06's own states, at +1, 0 and −1, the metastable (0/−1) lies 0.18 eV above the valence-band top.", "HSE06 often makes so wide a gap too narrow, by a few tenths of an eV or, in the widest, by over 2 eV, so levels may lie further from one edge or both than is given, and one just inside the true gap may be missed."]}, "run_times": {"this_property": ["Our DFT code, r²SCAN single point (64 atoms, 2×2×2 k-mesh): 23 s on 4 vCPUs (AMD EPYC).", "Our DFT code, HSE06 single point with band energies (64 atoms, 2×2×2 k-mesh, bands at 1 k-point): 14 min on 32 vCPUs (AMD EPYC).", "Our DFT code, r²SCAN single point with band energies (64 atoms, 16 k-points, bands at 4 k-points): 23 s on 16 vCPUs (AMD EPYC).", "Our DFT code, r²SCAN DFPT Γ-point phonons, permittivity and Born charges with their ground state (64 atoms, 16 k-points, further k-points of its own for the field's response): 5.2 min on 16 vCPUs (AMD EPYC).", "pydefect, finite-size charge corrections, 25 runs: 2 to 4 s each on 4 vCPUs, summing to 66 s.", "Its runs, timed or not, include those on the perfect crystal, and the semilocal search for the defect's structures."]}}